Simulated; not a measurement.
{"formula": "CaIrZnGe2", "space_group": "I-4m2", "property": "optical response and colour of a metal", "method": {"name": "r²SCAN", "program": "dft", "known_error": "In our tests on 21 metals, its reflectance near 633 nm missed the measured one by 4 percentage points in the median, but by 19 to 28 in copper, TiN and AuAl₂, and in an earlier test by 38 in VN."}, "notes": ["The spectrum is that of independent particles, without local fields or spin–orbit coupling. The free electrons' damping isn't calculated, but taken as 0.1 eV. The transitions between bands are smeared by 0.1 eV, and their lifetimes, which would smooth peaks and dips, are left out.", "A reflectance is a flat surface's at normal incidence, and the colour is that of its mirror reflection in daylight. They and ε are means over polarisations. The film is free-standing and has that mean ε, and the sunlight is AM1.5G. The sphere is far smaller than the wavelength, and a value for a range is a mean over photon energy. The dip is the lowest clear local minimum from 390 to 750 nm, and its place is only rough.", "The lowest plasmon is taken as the first energy at which ε₁ rises through zero with an ε₂ under 2, or under 5 if that zero is sharp. The strongest peak of energy loss can lie far higher. Over 8 eV ε₁ often grazes zero, so the plasmon can be many eV wide, and another zero could have counted. Its energy hasn't been tested against measurement."], "values": {"unscreened_plasma_energy_of_free_electrons_eV": 4.31, "least_unscreened_plasma_energy_over_polarisations_eV": 3.83, "polarisation_of_plasmon_and_onset": "across c", "lowest_plasmon_eV": 15.47, "interband_onset_eV": null, "reflectance_percent": {"450 nm": 43, "550 nm": 41, "633 nm": 38, "650 nm": 40}, "permittivity_at_633_nm": {"ε1": 1.7, "ε2": 9.4}, "dip_in_reflectance": {"wavelength_nm": 610, "reflectance_percent": 37}, "interband_ε2": {"0.5 eV": 52, "0.75 eV": 39, "1 eV": 30, "1.25 eV": 22, "1.5 eV": 14, "2 eV": 9.3, "3 eV": 11, "5 eV": 8.6}, "colour_CIELAB": {"L*": 70, "a*": -4, "b*": -3, "C*": 5}, "sunlight_absorbed_by_an_opaque_piece_percent": 45, "daylight_through_a_10_nm_film_percent": 35, "width_of_hyperbolic_range_eV": 0.0, "absorption_of_a_small_sphere_in_water_um2_per_um3": {"400 to 700 nm": 18, "700 to 1350 nm": 8.1}, "mean_interband_ε2_from_800_to_2500_nm": 30}, "structure": {"cell": {"a": 4.11, "c": 10.756}, "sites": [["Ca", "2a", 0, 0, 0], ["Ir", "2c", 0, 0.5, 0.25], ["Zn", "2d", 0, 0.5, 0.75], ["Ge", "4e", 0, 0, 0.3816]], "relaxed_in": "r²SCAN", "starting_structure": "a calculated one from the Alexandria database"}, "ground_state": {"method": "r²SCAN", "program": "dft", "energy_above_hull_meV_per_atom": 90, "magnetic_order": "none"}, "notes_on_the_results": {"notes": ["The free electrons' plasma energy is 4.31 eV (4.5 across c and 3.8 along c). The plasmon is given for light polarised across c, where the crystal conducts best. That polarisation's ε₁ first rises through zero at 1.91 eV, but with an ε₂ of 8.9 that is too damped to count as a plasmon. The lowest zero that is sharp, or has little loss, is the plasmon at 15.47 eV.", "Up to 8 eV, the mean ε₂ of the transitions between bands has a local peak of 14 at 2.4 eV. For light polarised across c, the ε₂ of the transitions between bands is already over 1 at 0.3 eV, the lowest energy that is looked at, so no onset is given. A clear window, in which it stays under 1 just above the plasmon, is looked for only where the plasmon lies under 5 eV.", "Between 0.5 and 5 eV, a small sphere of it in water absorbs with its most prominent peak at 1.81 eV, where its cross-section for each volume is 19 μm² per μm³ and ε is −2.2 + 9.3i for the polarisation that absorbs most. By 5 eV that cross-section has risen further, to 49. The sphere's plasmon needs ε₁ near −3.5 and a small ε₂.", "From 5.80 eV to 6.38 eV, ε₁ is negative for one polarisation and positive for another, and that is the widest of several such stretches. But to count as hyperbolic it has to be larger in size than ε₂ in both, and no such range is 0.05 eV wide. Within that stretch it comes nearest at 6.01 eV, where ε is 0.87 + 7.1i across c and −1.3 + 11i along c."]}, "run_times": {"this_property": ["r²SCAN single point with independent-particle optics (5 atoms, 800 k-points, 400-point k-mesh for the optics, 73 bands, k·p interpolation between the k-points): 73 s on 4 vCPUs (Intel Xeon)."]}}